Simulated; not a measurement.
{"formula": "Pd3As2S8", "space_group": "P-3m1", "property": "barrier to an ion's migration", "of": {"ion": "Pd", "charge": 2, "mechanism": "interstitial", "path": "the easiest"}, "method": {"name": "r²SCAN+rVV10 in a supercell, on paths from nudged elastic bands in the learned potential PET-MAD", "program": "The DFT code, with UPET 0.3.1 and ASE 3.30 for the paths", "known_error": "For insulators' own interstitials we have compared only four barriers with measurements, and plain r²SCAN was 0.2 to 0.4 eV too low for F in three fluorites, and 0.06 for Ag in AgBr."}, "notes": ["For such a defect a potential can be much farther from DFT than for a simple ion in a salt.", "The remaining notes are on the crystal's structure and ground state.", "The gap in r²SCAN+rVV10 is typically 20 to 30% too narrow, by our tests."], "structure": {"cell": {"a": 6.901, "c": 7.436}, "sites": [["Pd", "3e", 0.5, 0, 0], ["As", "2d", "1/3", "2/3", 0.3429], ["S", "2d", "1/3", "2/3", 0.6177], ["S", "6i", 0.1751, 0.8249, 0.1769]], "relaxed_in": "r²SCAN+rVV10", "starting_structure": "a calculated one from the Open Quantum Materials Database"}, "values": {"barrier_eV": null}, "ground_state": {"method": "r²SCAN+rVV10", "program": "dft", "energy_above_hull_meV_per_atom": 91, "magnetic_order": "none"}, "notes_on_the_results": {"notes": ["No barrier is given, since with the charge of Pd as a simple ion, the supercell of one of the interstitial's forms has no gap left, so either that isn't its charge, a level of the interstitial's own is partly filled, or the supercell is too small.", "The search ran in the learned potential PET-MAD, in a supercell of 78 atoms that repeats every 12.0 Å, with the crystal's lattice held. The interstitial is made by adding Pd²⁺, against a uniform background charge.", "As the potential relaxes it in this supercell, without DFT, the interstitial can rest in several forms. Form A is at (0.00, 0.00, 0.27), with 3 S at 2.28 Å. Form B, which is 0.16 eV higher, is at (0.00, 0.39, 0.50), with 2 S at 2.39 Å and 2 As at 2.61 Å. Form C, which is 0.17 eV higher, is at (0.37, 0.18, 0.29), with 3 S at 2.30 to 2.37 Å, 3 As at 3.45 to 3.59 Å and 2 Pd at 2.88 Å. Form D, which is 0.46 eV higher, is at (0.06, 0.36, 0.42), with 1 As at 2.27 Å and 2 S at 2.27 to 2.51 Å.", "Energies are counted from the interstitial's lowest form, and the potential's values, in the same supercell, are in brackets. Those values, all of the potential's other figures below and the lengths of the hops come from structures that the potential relaxed and DFT didn't. The interstitial's hop calculated in r²SCAN+rVV10 is one from form C to form C, of 3.09 Å along a, with its saddle at 0.60 eV (0.55).", "DFT's steps broke off before they had settled the saddle at 0.60 eV, so that energy is only the last step's, and is no result. The potential's own energies, on structures that it relaxed and DFT didn't, give 0.55 eV in this supercell. Taken as they stand, DFT's give a path in the ab plane at 0.60 eV. That figure comes from a run that broke down, so it is no result. The path also needs 1 other kind of hop, with a lower saddle, which only the potential calculated.", "In the supercell the potential has 0.55 eV for the saddle that limits its own easiest path, and on the same structures, with no atom moved, a second potential, PET-OMat, has 0.39 eV."]}, "run_times": {"this_property": ["The learned potential PET-MAD, relaxations and nudged elastic bands for an interstitial's hops, then single points of the smaller cell in PET-OMat (79 atoms, at least 18 paths, minima and saddles relaxed again with 235 atoms): 52 min on 16 vCPUs (Intel Xeon).", "The learned potential PET-MAD, finite-difference Hessian to precondition DFT's steps, 2 runs (79 atoms): 69 to 74 s each on 4 vCPUs (AMD EPYC).", "r²SCAN+rVV10 single point, 13 runs (79 atoms, 1 k-point, spin-polarised, charged cell): 32 s to 1.8 min each on 16 vCPUs (Intel Xeon), summing to 11 min.", "Together these used 17 vCPU-hours."]}}